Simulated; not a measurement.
{"formula": "Li5SnAs3", "space_group": "C2/c", "property": "band gap", "method": {"name": "HSE06, without phonons or spin–orbit coupling, but for the values that name the coupling", "program": "dft", "known_error": "In our tests HSE06 closed several narrow gaps, of up to 0.3 eV, and an optical one of 0.75 eV. A zero can also be false where the real crystal has a lower symmetry."}, "caution": "The crystal's structure or ground state is in some doubt; see the notes after the results.", "structure": {"cell": {"a": 13.707, "b": 6.168, "c": 8.762, "beta": 108.36}, "sites": [["Li", "4e", 0, 0.2484, 0.25], ["Li", "8f", 0.163, 0.2583, 0.5717], ["Li", "8f", 0.1694, 0.2541, 0.0882], ["Sn", "4e", 0, 0.7335, 0.25], ["As", "4a", 0, 0, 0], ["As", "8f", 0.1663, 0.4901, 0.8275]], "relaxed_in": "r²SCAN", "starting_structure": "a calculated one from the Alexandria database"}, "values": {"band_gap_eV": 0.0, "band_gap_with_spin_orbit_eV": 0.0}, "ground_state": {"method": "r²SCAN", "program": "dft", "energy_above_hull_meV_per_atom": 9, "band_gap_eV": 0.0, "band_gap_with_spin_orbit_eV": 0.0, "magnetic_order": "none"}, "notes_on_the_results": {"notes": ["The bands touch, cross or nearly do, so any gap is under 0.05 eV.", "The band edges aren't followed once the gap has closed, so how far the bands overlap or have crossed is unknown.", "When HSE06 is made self-consistent with spin–orbit coupling, any gap is still under 0.05 eV.", "The remaining notes are on the crystal's structure and ground state.", "The ground state's bands, in r²SCAN, touch or overlap only slightly, and that functional can close a real gap."]}, "run_times": {"this_property": ["HSE06 single point with band energies (18 atoms, 36 k-points, bands at 5 k-points): 26 s on 16 vCPUs (Intel Xeon).", "HSE06+SOC single point with band energies (18 atoms, 36 k-points, bands at 1 k-point): 2.1 min on 32 vCPUs (Intel Xeon).", "Together these used 75 vCPU-minutes."]}}